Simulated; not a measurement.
{"formula": "Rb4Tc6S13", "space_group": "C2/c", "property": "refractive index and optical absorption", "method": {"name": "r²SCAN by independent particles, moved to HSE06's gap, without excitons, local fields, phonons or spin–orbit coupling", "program": "dft", "known_error": "In our tests on 54 crystals with direct gaps over 1.2 eV, it missed the refractive index measured below the gap by 3% on average, while Abbe numbers were about a quarter too high, and absorption near the edge was often only half the measured."}, "notes": ["The onsets share the error of HSE06's gap. In our tests on 150 semiconductors to which it gave 1 to 4 eV, HSE06 missed the measured gap by 0.3 eV on average, and was up to about 1 eV too narrow in ionic ones.", "The remaining notes are on the crystal's structure and ground state.", "The gap in r²SCAN is typically 20 to 30% too narrow, by our tests."], "values": {"refractive_index_at_long_wavelengths": 2.79, "electronic_permittivity": 7.76, "refractive_index_at_589_nm": 3.52, "refractive_index_at_589_nm_by_polarisation": {"at 32° from a": 3.32, "along b": 3.55, "at 41° from c": 3.7}, "birefringence_at_long_wavelengths": 0.143, "birefringence_at_589_nm": 0.379, "abbe_number": null, "onset_of_direct_absorption_at_1_per_μm_eV": 1.89, "onset_above_band_gap_eV": 0.19, "onset_of_direct_absorption_at_10_per_μm_eV": 2.05, "direct_absorption_at_589_nm_per_μm": 12, "efficiency_of_an_ideal_solar_cell_0.5_μm_thick_by_direct_absorption_percent": 23.6}, "structure": {"cell": {"a": 9.772, "b": 16.83, "c": 14.064, "beta": 99.21}, "sites": [["Rb", "8f", 0.2314, 0.0301, 0.3395], ["Rb", "8f", 0.2354, 0.359, 0.3815], ["Tc", "8f", 0.1229, 0.2217, 0.0753], ["Tc", "8f", 0.1366, 0.2112, 0.8924], ["Tc", "8f", 0.1682, 0.348, 0.9805], ["S", "4e", 0, 0.8545, 0.25], ["S", "8f", 0.0489, 0.1906, 0.3218], ["S", "8f", 0.0492, 0.28, 0.5473], ["S", "8f", 0.064, 0.484, 0.9493], ["S", "8f", 0.1003, 0.0981, 0.9899], ["S", "8f", 0.1567, 0.3488, 0.1483], ["S", "8f", 0.1871, 0.3314, 0.8147]], "relaxed_in": "r²SCAN", "starting_structure": "a calculated one from the Materials Project"}, "ground_state": {"method": "r²SCAN", "program": "dft", "energy_above_hull_meV_per_atom": 0, "magnetic_order": "none"}, "notes_on_the_results": {"notes": ["Every transition is moved up by 0.53 eV, which makes the least direct gap 1.71 eV, as in HSE06. That is also its band gap, to within 0.02 eV.", "The transition across r²SCAN's least direct gap, at Γ, is weak: its Kane energy 2|p|²/m is 0.01 eV, as a mean over polarisations. That is summed over the 2 transitions within about 0.03 eV of the lowest. The first transition at that point whose mean Kane energy is 1 eV or more lies 1.26 eV higher.", "Some polarisation reaches 1 per μm at 1.87 eV, and at 1.99 eV all of them do, a spread of 0.12 eV. The first polarisation lies at 12° from c and the last along b, 90° apart.", "Up to 9 eV, the mean ε₂, smoothed by 0.1 eV, has 5 peaks, of which the lowest in energy and the most prominent are 4.8 at 2.3 eV, 10 at 3.3 eV, 9.1 at 5.0 eV and 7.8 at 5.9 eV.", "Light of 589 nm lies above the direct gap, so the index there is the real part of a complex one, which we haven't tested and which can change fast with the wavelength. The mean index doesn't rise from 656 nm to 486, where it is 3.36 and 3.13, so it has no Abbe number.", "Sunlight (AM1.5G) offers 22.5 mA/cm² above the band gap of 1.70 eV, of which a film 500 nm thick on a mirror, with no reflection at its front, absorbs 18.4. With only the radiative loss of a perfect absorber with that gap, a film's efficiency would be 23.6%."]}, "run_times": {"this_property": ["HSE06 single point with band energies (46 atoms, 3 k-points, bands at 5 k-points): 50 s on 32 vCPUs (AMD EPYC).", "r²SCAN single point with independent-particle optics (46 atoms, 18 k-points, 471 bands, k·p interpolation between the k-points): 1.9 min on 16 vCPUs (AMD EPYC).", "r²SCAN single point with independent-particle optics (46 atoms, 18 k-points, 1 k-point for the optics, 128 empty bands): 55 s on 16 vCPUs (AMD EPYC).", "Together these used 71 vCPU-minutes."]}}